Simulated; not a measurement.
{"reaction": "[Co(C₂H₄NO₂)₂(H₂O)₂] + C₂H₄NO₂⁻ ⇌ [Co(C₂H₄NO₂)₃]⁻ + 2 H₂O", "what": "Binding of C₂H₄NO₂⁻, to give Co(II) with 3 × glycinate, at a net charge of −1", "ligand": {"name": "glycinate", "as_a_neutral_molecule": "C₂H₅NO₂", "SMILES_without_its_movable_protons,_and_with_its_donors_numbered": "[NH2:1]CC([O-:2])=[O:3]"}, "about": "An equilibrium in water at 25 °C and infinite dilution, of the sort that decides what wet etches, cleans and polishes dissolve and keep in solution. A complex here has one central atom, and is given in its lowest form found, with whatever number of bound waters that has. Ions and ligands are crossed to fill series, so many of these species would really precipitate, polymerise or react further, or form too slowly to be seen, and none of that is considered.", "series": ["Binding of C₂H₄NO₂⁻, to give M(II) with 3 × glycinate, at a net charge of −1", "Binding of L, with a charge of −1, to give Co(II) with 3 × L, at a net charge of −1", "Binding of C₂H₄NO₂⁻, to give Co(II) with n × glycinate, at a net charge of +2 − n"], "method": {"solvent": "There are two models of the water, both inside a continuum. The fuller one gives each solute 12 explicit outer waters, beyond any that are bound to its centre. The other has no outer waters. The continuum has no hydrogen bonds, and hydrates small or highly charged ions too weakly, so without outer waters a reaction that neutralises charge is often too favourable by many powers of ten.", "structures": "The learned potential OrbMol-v2, with a cheap continuum and corrections from DFT, searched the number of bound waters, the donors, the protons' places, the shape and the conformation. The lowest forms were then relaxed in B3LYP-D4 by PySCF, in C-PCM water with SMD's radii, with def2-SVP on H to F, def2-TZVP on heavier atoms (less the main groups' f functions), and diffuse functions on N, chalcogens and halogens. They were ranked by their free energy in ωB97M-V, the main method, less 8 kJ/mol for each bound water, which is our estimate of its gain from outer waters. The lowest was given outer waters, as were any close second and any likely form with one or two more bound waters, which may last only among outer ones. The lowest of those was then taken, by that method and the potential's vibrations, or by DFT's own where those were in doubt. It's used in every method. The model with no outer waters uses the form from which that cluster was begun, which needn't be its own lowest. Except under its clusters, a species is described below as it is with no outer waters.", "outer_waters": "The learned potential searched about 250 arrangements of the outer waters on that form, and B3LYP-D4 relaxed the whole of the likeliest cluster in which the solute keeps its protons and ligands. Its vibrations are from one-sided differences of DFT's forces, less the potential's estimate of their anharmonic error. A solute X has the chemical potential of X(H₂O)₁₂, less that of (H₂O)₁₂ at a twelfth of the liquid's concentration. One minimum so stands for the liquid's many arrangements. Bound waters may come off as it relaxes, which leaves more than 12 outer ones, and those further ones are subtracted at water's own chemical potential. The solute's conformation isn't searched again among the waters, so it may keep an inner hydrogen bond that they would really open. A free ligand, or an ion with only water's ligands, usually has the mean of two or three independent searches. Any CCSD(T) value with outer waters is ωB97M-V's, plus what CCSD(T) changes in the reaction without them, in which each proton is for this counted as H₃O⁺ less H₂O. There is none if a species has another form among the waters.", "free_energies": "All methods share the terms for nuclear motion: a rigid rotor with B3LYP-D4's unscaled harmonic vibrations, from differences of its forces, with Grimme's free-rotor entropy for modes under about 100 cm⁻¹. Small imaginary wavenumbers, which waters' nearly free turns often give, count as real. The terms include the spin's multiplicity and the symmetry number, which for a complex and its clusters is that of its donors on the nearest ideal polyhedron, halved if it's chiral and its ligand isn't. A linear complex has the whole molecule's, if that is larger. Other forms, conformers and orbital degeneracy aren't counted. Solutes are at 1 mol/L, and water is the pure liquid.", "stand_ins": "So it searched again, with a closed-shell element standing in for the centre, for the forms and outer waters of [Co(C₂H₄NO₂)₃]⁻. DFT relaxed both results with the real element, and the second was taken if it was clearly lower or a new form.", "energies": "Final energies are single points by PySCF, in the def2-TZVPD basis with density fitting, in SMD's continuum of water at 25 °C, with SMD18's radii for Br and I and at least 2 Å for each metal. Elements past Kr have def2's scalar-relativistic core potentials, and there is no other relativity, no spin–orbit coupling and no counterpoise correction. The second continuum is C-PCM, with 1.2 times the van der Waals radii (1.32 Å for H, and at least 2.4 Å for metals) and no surface tensions. The values in a vacuum are on the same structures. There most ions with two or more negative charges don't bind their last electrons, which only the basis holds in. Open shells are unrestricted. Several fillings of the centre's open shell were tried where its levels lie close.", "water": "With outer waters, a water molecule's chemical potential is the step from (H₂O)₁₂ to (H₂O)₁₃, by the means of about 16 searches of each. Without them, it's that of one molecule in the continuum, at 55.34 mol/L.", "properties": "Charges, spins and Wiberg's bond orders are of ωB97M-V's orbitals in SMD, in intrinsic atomic orbitals that are built on the free atoms' Hartree–Fock orbitals. The frontier levels are that calculation's too, where the lowest empty one is often a diffuse state, and the dipole is about the centre of mass.", "tests": "Of 464 species that were searched again with twice the starts, 13 came out over 14 kJ/mol lower with outer waters, which is 2.5 powers of ten in a constant, and 13 as much higher. The largest fall was 25 kJ/mol. Of 925 searches of outer waters on ions that had several, 1 ended over 25 kJ/mol above their middle one, or the lower of two. Such a stray is left out, but wouldn't be noticed in a complex with a ligand, which nearly always has only one. In 189 reactions with no outer waters, ωB97M-V/def2-QZVPPD was 2.9 kJ/mol from the main method on average (4.2% of their free energies' mean size). In 189 reactions with no outer waters, ωB97M-V by Psi4 was 0.9 kJ/mol from the main method on average (1.3% of their free energies' mean size).", "runs": "The runs below include those on rival forms, whose warnings needn't apply to the forms that are used."}, "results": [{"model": "with 12 outer waters", "equation": "[Co(C₂H₄NO₂)₂(H₂O)₂] + C₂H₄NO₂⁻ ⇌ [Co(C₂H₄NO₂)₃]⁻ + 2 H₂O", "known_error": "Against 553 binding constants that were measured, or follow from measured constants, ωB97M-V's values with 12 outer waters were 2.5 powers of ten off on average (50% of their mean size), with a mean error of +1.8. The other methods' average misses were: PBE0-D3(BJ) 3.3, r²SCAN-D4 2.9, CCSD(T) 2.5 (on 131). Between like-charged cases that differ only in the ion or the ligand, the 2741 changes were off by 67% of their measured mean size, and 92% of the 1754 of a power of ten or more had the right sign. Within one oxidation state, the 2708 changes were off by 67% of their measured mean size, and 92% of the 1736 of a power of ten or more had the right sign. The check of ωB97M-V, whose marks were 2 powers of ten, 50% and 85%, was missed. For the 172 with a ligand that we class, like this one, as binding by two donors, the mean error was +2.3, with a standard deviation of 1.8. For the 16 with this case's charges, the mean error was −0.1, with a standard deviation of 2.0. For the 52 with this ion, the mean error was +2.8, with a standard deviation of 2.4. For the 20 with this ligand, the mean error was +0.5, with a standard deviation of 1.9.", "scatter": "Independent searches of one solute's outer waters scatter by about 6 kJ/mol, which here is a standard deviation of about 1.5 in the value.", "log₁₀ K of binding": {"ωB97M-V": 3.7, "PBE0-D3(BJ)": 3.8, "r²SCAN-D4": 2.7}, "agreement": "The 3 methods agree in sign, and span 1.1, or 30% of ωB97M-V's value. They share the structures and the model of the water, whose errors aren't in that spread."}, {"model": "with no outer waters", "equation": "[Co(C₂H₄NO₂)₂(H₂O)₂] + C₂H₄NO₂⁻ ⇌ [Co(C₂H₄NO₂)₃]⁻ + 2 H₂O", "known_error": "Against 553 binding constants that were measured, or follow from measured constants, ωB97M-V's values with no outer waters were 9.3 powers of ten off on average (185% of their mean size), with a mean error of +9.3. The other methods' average misses were: PBE0-D3(BJ) 10.0, r²SCAN-D4 10.1, LC-ωPBE-D3(BJ) 10.4, CCSD(T) 9.1 (on 188). Between like-charged cases that differ only in the ion or the ligand, the 2741 changes were off by 121% of their measured mean size, and 93% of the 1754 of a power of ten or more had the right sign. Within one oxidation state, the 2708 changes were off by 120% of their measured mean size, and 93% of the 1736 of a power of ten or more had the right sign. The check of ωB97M-V, whose marks were 2 powers of ten, 50% and 85%, was missed. For the 172 with a ligand that we class, like this one, as binding by two donors, the mean error was +9.8, with a standard deviation of 4.6. For the 16 with this case's charges, the mean error was +8.7, with a standard deviation of 4.2. For the 52 with this ion, the mean error was +7.8, with a standard deviation of 5.1. For the 20 with this ligand, the mean error was +7.0, with a standard deviation of 3.0.", "log₁₀ K of binding": {"ωB97M-V": 9.4, "PBE0-D3(BJ)": 9.8, "r²SCAN-D4": 9.5, "LC-ωPBE-D3(BJ)": 10.7}, "agreement": "The 4 methods agree in sign, and span 1.3, or 14% of ωB97M-V's value. They share the structures and the model of the water, whose errors aren't in that spread.", "in_another_continuum": {"ωB97M-V in C-PCM": 11.4}}], "free_energy's_parts_kJ_per_mol": {"ωB97M-V energy in a vacuum": -202.2, "ωB97M-V SMD solvation": 150.6, "B3LYP-D4 nuclear motion, with spin and symmetry": -1.9, "total with no outer waters": -53.5, "ωB97M-V change to the model with outer waters": 32.5, "total with 12 outer waters": -21.0}, "species": [{"species": "[Co(C₂H₄NO₂)₂(H₂O)₂]", "spin": "quartet", "spins_tried": ["quartet"], "ωB97M-V_⟨S²⟩": 3.755, "coordination_number": 6, "shape": "octahedral", "opposite_each_other": ["H₂O and carboxyl O of C₂H₄NO₂", "H₂O and carboxyl O of C₂H₄NO₂", "amine N of C₂H₄NO₂ and amine N of C₂H₄NO₂"], "bonds_to_the_centre": [{"donor": "carboxyl O of C₂H₄NO₂", "B3LYP-D4_lengths_Å": [2.092, 2.095], "ωB97M-V_bond_orders": [0.18, 0.18]}, {"donor": "amine N of C₂H₄NO₂", "B3LYP-D4_lengths_Å": [2.137, 2.141], "ωB97M-V_bond_orders": [0.2, 0.2]}, {"donor": "H₂O", "B3LYP-D4_lengths_Å": [2.188, 2.198], "ωB97M-V_bond_orders": [0.13, 0.13]}], "ωB97M-V_charges_e": {"Co": 1.38, "C₂H₄NO₂, on average": -0.76, "H₂O, on average": 0.08}, "ωB97M-V_spin_on_the_centre": 2.77, "most_positive_proton": {"on": "O", "ωB97M-V_charge_e": 0.429, "B3LYP-D4_bond_length_Å": 0.971}, "ωB97M-V_levels_eV": {"highest filled": -9.022, "lowest empty": 0.653}, "ωB97M-V_dipole_D": 22.04, "ωB97M-V_SMD_solvation_energy_kJ_per_mol": -262.7, "B3LYP-D4_zero_point_energy_kJ_per_mol": 494.6, "symmetry_number": 1.0, "searched": {"relaxations by the learned potential": 264, "constitutions ranked by DFT": 32, "forms that DFT began to relax": 9}, "other_forms": [{"form": "[Co(C₂H₄NO₂)₂(H₂O)]", "spin": "quartet", "shape": "trigonal bipyramidal", "donors": {"amine N of C₂H₄NO₂": 2, "carboxyl O of C₂H₄NO₂": 2, "H₂O": 1}, "free_energy_above_it_with_no_outer_waters_kJ_per_mol": {"ωB97M-V": 7.9, "PBE0-D3(BJ)": 1.1, "r²SCAN-D4": 5.8, "LC-ωPBE-D3(BJ)": 0.6}}, {"form": "[Co(C₂H₄NO₂)₂(H₂O)₃]", "spin": "quartet", "shape": "octahedral", "donors": {"amine N of C₂H₄NO₂": 2, "carboxyl O of C₂H₄NO₂": 1, "H₂O": 3}, "free_energy_above_it_with_no_outer_waters_kJ_per_mol": {"ωB97M-V": 28.5, "PBE0-D3(BJ)": 26.1, "r²SCAN-D4": 24.9, "LC-ωPBE-D3(BJ)": 31.9}}], "its_clusters_with_outer_waters": [{"hydrogen_bonds_given_to_the_outer_waters": 5, "hydrogen_bonds_taken_from_them": 6, "ωB97M-V_charge_on_them_e": -0.09, "B3LYP-D4_bonds_to_the_centre_Å": {"carboxyl O of C₂H₄NO₂": [2.101, 2.116], "amine N of C₂H₄NO₂": [2.148, 2.155], "H₂O": [2.153, 2.169]}, "ωB97M-V_chemical_potential_less_that_with_no_outer_waters_kJ_per_mol": -24.7}]}, {"species": "C₂H₄NO₂⁻", "spin": "singlet", "most_positive_proton": {"on": "N", "ωB97M-V_charge_e": 0.298, "B3LYP-D4_bond_length_Å": 1.021}, "ωB97M-V_most_negative_donor's_charge_e": -0.8, "ωB97M-V_levels_eV": {"highest filled": -9.152, "lowest empty": 1.204}, "ωB97M-V_dipole_D": 8.14, "ωB97M-V_SMD_solvation_energy_kJ_per_mol": -314.9, "B3LYP-D4_zero_point_energy_kJ_per_mol": 174.2, "symmetry_number": 1, "searched": {"relaxations by the learned potential": 132, "constitutions ranked by DFT": 1, "forms that DFT began to relax": 1}, "its_clusters_with_outer_waters": [{"hydrogen_bonds_given_to_the_outer_waters": 0, "hydrogen_bonds_taken_from_them": 6, "ωB97M-V_charge_on_them_e": -0.44, "ωB97M-V_chemical_potential_less_that_with_no_outer_waters_kJ_per_mol": -21.5}, {"hydrogen_bonds_given_to_the_outer_waters": 0, "hydrogen_bonds_taken_from_them": 6, "ωB97M-V_charge_on_them_e": -0.46, "ωB97M-V_chemical_potential_less_that_with_no_outer_waters_kJ_per_mol": -17.7}, {"hydrogen_bonds_given_to_the_outer_waters": 0, "hydrogen_bonds_taken_from_them": 5, "ωB97M-V_charge_on_them_e": -0.42, "ωB97M-V_chemical_potential_less_that_with_no_outer_waters_kJ_per_mol": -10.9}]}, {"species": "[Co(C₂H₄NO₂)₃]⁻", "spin": "quartet", "spins_tried": ["quartet", "doublet"], "ωB97M-V_⟨S²⟩": 3.755, "coordination_number": 6, "shape": "octahedral", "opposite_each_other": ["amine N of C₂H₄NO₂ and amine N of C₂H₄NO₂", "amine N of C₂H₄NO₂ and carboxyl O of C₂H₄NO₂", "carboxyl O of C₂H₄NO₂ and carboxyl O of C₂H₄NO₂"], "bonds_to_the_centre": [{"donor": "carboxyl O of C₂H₄NO₂", "B3LYP-D4_lengths_Å": [2.124, 2.125, 2.129], "ωB97M-V_bond_orders": [0.17, 0.17, 0.16]}, {"donor": "amine N of C₂H₄NO₂", "B3LYP-D4_lengths_Å": [2.166, 2.166, 2.174], "ωB97M-V_bond_orders": [0.18, 0.18, 0.18]}], "ωB97M-V_charges_e": {"Co": 1.35, "C₂H₄NO₂, on average": -0.78}, "ωB97M-V_spin_on_the_centre": 2.76, "most_positive_proton": {"on": "N", "ωB97M-V_charge_e": 0.326, "B3LYP-D4_bond_length_Å": 1.021}, "ωB97M-V_levels_eV": {"highest filled": -8.643, "lowest empty": 0.899}, "ωB97M-V_dipole_D": 12.89, "ωB97M-V_SMD_solvation_energy_kJ_per_mol": -365.4, "B3LYP-D4_zero_point_energy_kJ_per_mol": 550.0, "symmetry_number": 0.5, "searched": {"relaxations by the learned potential": 1216, "constitutions ranked by DFT": 128, "forms that DFT began to relax": 37}, "other_forms": [{"form": "[Co(C₂H₄NO₂)₃(H₂O)]⁻", "spin": "quartet", "shape": "octahedral", "donors": {"amine N of C₂H₄NO₂": 3, "carboxyl O of C₂H₄NO₂": 2, "H₂O": 1}, "free_energy_above_it_with_no_outer_waters_kJ_per_mol": {"ωB97M-V": 27.7, "PBE0-D3(BJ)": 25.6, "r²SCAN-D4": 24.7, "LC-ωPBE-D3(BJ)": 29.9}}, {"form": "[Co(C₂H₄NO₂)₃]⁻", "spin": "doublet", "shape": "square pyramidal", "donors": {"amine N of C₂H₄NO₂": 3, "carboxyl O of C₂H₄NO₂": 2}, "free_energy_above_it_with_no_outer_waters_kJ_per_mol": {"ωB97M-V": 66.1, "PBE0-D3(BJ)": 72.1, "r²SCAN-D4": 41.6, "LC-ωPBE-D3(BJ)": 49.2}}], "B3LYP-D4_harmonic_wavenumbers_cm⁻¹": "32 34 52 71 78 86 118 118 137 145 155 159 181 203 227 244 270 305 383 394 406 478 484 491 547 554 557 586 588 590 713 717 718 903 905 906 929 932 933 1029 1036 1042 1082 1083 1084 1154 1158 1159 1308 1310 1312 1353 1355 1356 1405 1406 1406 1440 1441 1446 1592 1592 1595 1598 1601 1610 3056 3057 3057 3109 3111 3112 3491 3492 3492 3562 3563 3564", "B3LYP-D4_atoms_Å": "Co 0.000 0.000 0.000; N 1.561 -1.189 0.936; C 1.333 -1.169 2.386; C 0.657 0.129 2.845; O 0.095 0.842 1.948; O 0.667 0.402 4.064; H 1.591 -2.149 0.590; H 2.468 -0.776 0.712; H 0.645 -1.988 2.652; H 2.254 -1.318 2.971; N -1.571 -1.412 0.479; C -2.811 -0.652 0.690; C -2.845 0.646 -0.128; O -1.737 1.084 -0.582; O -3.947 1.217 -0.275; H -1.672 -2.038 -0.323; H -1.374 -2.008 1.284; H -2.867 -0.353 1.749; H -3.717 -1.237 0.469; N 1.242 1.537 -0.887; C 1.163 1.413 -2.348; C 0.884 -0.028 -2.790; O 0.424 -0.827 -1.910; O 1.090 -0.331 -3.985; H 2.204 1.403 -0.572; H 0.973 2.477 -0.593; H 2.068 1.777 -2.860; H 0.318 2.018 -2.713", "its_clusters_with_outer_waters": [{"hydrogen_bonds_given_to_the_outer_waters": 3, "hydrogen_bonds_taken_from_them": 9, "ωB97M-V_charge_on_them_e": -0.5, "B3LYP-D4_bonds_to_the_centre_Å": {"carboxyl O of C₂H₄NO₂": [2.114, 2.143, 2.144], "amine N of C₂H₄NO₂": [2.153, 2.157, 2.161]}, "ωB97M-V_chemical_potential_less_that_with_no_outer_waters_kJ_per_mol": -26.9}], "the_first_cluster's_B3LYP-D4_atoms_Å": "Co 0.000 0.000 0.000; N 1.291 -1.419 0.994; C 1.205 -1.218 2.443; C 0.885 0.230 2.794; O 0.448 0.975 1.856; O 1.027 0.609 3.980; H 1.081 -2.389 0.756; H 2.244 -1.231 0.661; H 0.376 -1.820 2.849; H 2.117 -1.520 2.981; N -1.773 -1.049 0.640; C -2.903 -0.578 -0.167; C -2.720 0.871 -0.619; O -1.553 1.371 -0.548; O -3.722 1.484 -1.061; H -1.678 -2.062 0.561; H -1.951 -0.849 1.633; H -3.869 -0.662 0.355; H -2.977 -1.182 -1.085; N 1.466 1.210 -1.010; C 1.269 1.066 -2.456; C 0.682 -0.299 -2.817; O 0.099 -0.951 -1.885; O 0.781 -0.700 -3.997; H 2.391 0.858 -0.744; H 1.427 2.191 -0.732; H 2.194 1.216 -3.035; H 0.542 1.818 -2.802; O 1.293 3.627 1.539; H 1.133 2.666 1.653; H 0.478 3.914 1.074; O -1.295 3.946 0.389; H -1.616 3.676 1.275; H -1.312 3.084 -0.090; O -1.774 2.406 2.743; H -1.317 2.858 3.480; H -1.032 1.910 2.328; O 0.468 3.320 4.349; H 0.773 3.666 3.487; H 0.674 2.357 4.279; O 0.985 -3.544 -1.876; H 0.581 -2.655 -1.746; H 0.743 -3.734 -2.809; O 3.863 -0.565 -0.378; H 4.789 -0.627 -0.104; H 3.762 -1.220 -1.114; O -2.661 -0.200 3.468; H -2.053 -0.450 4.197; H -2.446 0.740 3.287; O -6.185 0.302 -1.268; H -6.753 0.999 -1.628; H -5.293 0.723 -1.187; O -0.818 -0.760 5.548; H -0.571 -1.694 5.626; H -0.057 -0.335 5.093; O 0.230 -3.315 -4.575; H 0.401 -2.353 -4.399; H 0.887 -3.568 -5.240; O -3.686 4.259 -1.146; H -2.887 4.402 -0.599; H -3.730 3.275 -1.187; O 3.435 -2.372 -2.395; H 3.240 -1.867 -3.200; H 2.586 -2.840 -2.191"}], "run_times": ["a search by a learned potential (OrbMol-v2, with a cheap continuum), with single points and forces by B3LYP-D4 in C-PCM water in PySCF, 3 runs (31 to 37 atoms): 1,408 to 3,941 s each on 16 vCPUs (Intel Xeon).", "relaxation of the likeliest forms by B3LYP-D4 in C-PCM water, in PySCF, 5 runs (31 to 34 atoms): 3,098 to 6,994 s each on 16 vCPUs (AMD EPYC, Intel Xeon).", "a search by a learned potential (OrbMol-v2, with a cheap continuum), with single points by B3LYP-D4 in C-PCM water in PySCF, 2 runs (3 to 9 atoms): 18 to 51 s each on 8 vCPUs (AMD EPYC).", "relaxation of the likeliest forms by B3LYP-D4 in C-PCM water, in PySCF, 2 runs (3 to 9 atoms): 17 to 30 s each on 4 vCPUs (AMD EPYC).", "vibrations by B3LYP-D4 in C-PCM water, in PySCF, 2 runs (3 to 9 atoms): 5 to 64 s each on 4 vCPUs (AMD EPYC, Intel Xeon).", "def2-TZVPD single points in PySCF, in four functionals in SMD water, and in ωB97M-V also in C-PCM and a vacuum, 5 runs (3 to 25 atoms): 11 to 1,579 s each on 4 vCPUs (AMD EPYC, Intel Xeon).", "def2-TZVPD single points in PySCF, in four functionals in SMD water, and in ωB97M-V also in C-PCM and a vacuum, 14 runs (28 to 34 atoms): 1,209 to 2,359 s each on 8 vCPUs (AMD EPYC, Intel Xeon).", "vibrations by B3LYP-D4 in C-PCM water, in PySCF, 2 runs (22 to 25 atoms): 653 to 1,270 s each on 16 vCPUs (AMD EPYC).", "vibrations by B3LYP-D4 in C-PCM water, in PySCF, 4 runs (28 to 31 atoms): 940 to 1,471 s each on 32 vCPUs (AMD EPYC, Intel Xeon).", "a search of outer waters by a learned potential (OrbMol-v2, with a cheap continuum), 5 runs (45 to 64 atoms): 724 to 1,570 s each on 32 vCPUs (AMD EPYC).", "relaxation with outer waters by B3LYP-D4 in C-PCM water, in PySCF, 3 runs (61 to 64 atoms): 1,062 to 5,751 s each on 32 vCPUs (AMD EPYC).", "vibrations with outer waters by B3LYP-D4 in C-PCM water, in PySCF, 14 runs (45 to 64 atoms): 1,414 to 4,858 s each on 32 vCPUs (AMD EPYC, Intel Xeon).", "def2-TZVPD single points in PySCF, in three functionals in SMD water, 2 runs (61 to 64 atoms): 1,602 to 2,483 s each on 32 vCPUs (AMD EPYC).", "relaxation with outer waters by B3LYP-D4 in C-PCM water, in PySCF, 3 runs (45 atoms): 525 to 1,038 s each on 16 vCPUs (AMD EPYC).", "def2-TZVPD single points in PySCF, in three functionals in SMD water, 3 runs (45 atoms): 602 to 894 s each on 16 vCPUs (AMD EPYC).", "a search by a learned potential (OrbMol-v2, with a cheap continuum and a closed-shell stand-in for the centre), with single points and forces by B3LYP-D4 in C-PCM water in PySCF, 2 runs (37 atoms): 4,033 to 4,644 s each on 16 vCPUs (AMD EPYC, Intel Xeon).", "a search of outer waters by a learned potential (OrbMol-v2, with a cheap continuum), with a closed-shell stand-in for the centre (64 atoms): 2,066 s on 32 vCPUs (AMD EPYC)."]}